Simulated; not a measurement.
{"formula": "Cs2MgHf2Te6", "space_group": "C2/m", "property": "relaxed structure and formation energy", "method": {"name": "r²SCAN+rVV10", "program": "dft"}, "notes": ["A learned potential took the relaxation's first steps, and DFT finished it. No distortion of lower symmetry was looked for, except any that an order of spins or orbitals brings, so the crystal may be unstable against one.", "The values with spin–orbit coupling rest on a further run, with no atom moved. All the others leave it out.", "The hull is built from a list of measured and predicted phases of these elements, in the same method. Most of those were relaxed by a learned potential and then loosely by DFT, which in a few left the potential's cell as it was.", "In our tests the cohesive energies of 22 transition metals missed by 0.4 eV per atom on average, and a compound carries its elements' errors in proportion.", "A label such as Te1 counts that element's sites, in the structure's order.", "The formation energy is relative to bcc Cs, hcp Mg, hcp Hf and trigonal Te.", "Our list of phases has no other structure of this formula, so none was compared.", "Without spin–orbit coupling, a narrow gap in r²SCAN+rVV10 of a compound of Sb, Te, Hg or Tl can be too wide as well as too narrow.", "With spin–orbit coupling a gap in r²SCAN+rVV10 is usually too narrow, so it needn't be nearer the real one than the gap without."], "values": {"formation_energy_eV_per_atom": -1.115, "energy_above_hull_meV_per_atom": 23, "cohesive_energy_eV_per_atom": 4.0, "band_gap_eV": 0.93, "gap_is_direct": false, "least_direct_gap_eV": 1.29, "density_g_per_cm3": 5.71, "volume_Å3_per_atom": 37.32, "magnetic_order": "none", "formation_energy_with_spin_orbit_eV_per_atom": -1.108, "band_gap_with_spin_orbit_eV": 0.61, "least_direct_gap_with_spin_orbit_eV": 0.94, "dimensions_of_bonding": 3, "is_polar": false, "nearest_neighbours_Å": {"Hf–Te": 2.89, "Mg–Te": 2.95, "Cs–Te": 3.75}, "neighbours": {"Cs": "6 Te (4 at 3.75 and 2 at 3.77 Å)", "Mg": "6 Te (4 at 2.95 and 2 at 3.02 Å) [MgTe₆ octahedron]", "Hf": "6 Te (2 at 2.89, 2 at 2.90 and 2 at 2.91 Å) [HfTe₆ octahedron]", "Te1": "2 Hf at 2.90 Å, 1 Mg at 3.02 Å and 2 Cs at 3.77 Å", "Te2": "2 Hf at 2.89 and 2.91 Å, 1 Mg at 2.95 Å and 2 Cs at 3.75 Å"}, "lowest_mixture_of_other_formulas": [{"formula": "HfTe2", "space_group": "P-3m1", "share_of_atoms": 0.364, "formation_energy_eV_per_atom": -0.981, "structure_is_from": "the Materials Project"}, {"formula": "Cs2HfTe3", "space_group": "Cmcm", "share_of_atoms": 0.364, "formation_energy_eV_per_atom": -1.227, "structure_is_from": "Alexandria"}, {"formula": "Cs2Mg3Te4", "space_group": "Ibam", "share_of_atoms": 0.273, "formation_energy_eV_per_atom": -1.228, "structure_is_from": "OQMD"}], "energy_above_that_mixture_meV_per_atom": 23}, "structure": {"cell": {"a": 7.256, "b": 12.535, "c": 9.327, "beta": 104.55}, "sites": [["Cs", "4g", 0, 0.1644, 0], ["Mg", "2c", 0, 0, 0.5], ["Hf", "4h", 0, 0.3327, 0.5], ["Te", "4i", 0.2876, 0, 0.3161], ["Te", "8j", 0.2302, 0.169, 0.6817]], "relaxed_in": "r²SCAN+rVV10", "before_relaxation": {"source": "a calculated one from the Alexandria database", "space_group": "C2/m", "cell": {"a": 7.321, "b": 12.693, "c": 9.451, "beta": 104.6}, "sites": [["Cs", "4g", 0, 0.1641, 0], ["Mg", "2c", 0, 0, 0.5], ["Hf", "4h", 0, 0.3326, 0.5], ["Te", "4i", 0.2879, 0, 0.3191], ["Te", "8j", 0.2304, 0.1701, 0.6801]]}}, "notes_on_the_results": {"notes": ["Through its 6 Te, Mg shares edges with 6 Hf. Through its 6 Te, Hf shares edges with 3 Mg and 3 Hf. That count leaves out Cs.", "No moments survive from a start with parallel spins.", "The band gap is indirect, from Γ to the zone-boundary point k = (0.5, 0.5, −0.5). The least direct gap lies at Γ. Here k is in the reciprocal axes of the conventional cell."], "on_the_method": {"known_error": "On compounds with a large volume per atom in our tests, it missed measured formation enthalpies by 0.06 eV per atom and volumes by 1.7% on average. Its competing phases and elements may have used any of our builds. Put on one zero, their energies agreed within 0.13 meV per atom in nine of ten, but about one magnetic run in fifty ended in another state."}}, "run_times": {"relaxation_and_ground_state": ["The learned potential PET-MAD, first guess at the structure, which DFT may not use (11 atoms): 15 s on 4 vCPUs (Intel Xeon).", "r²SCAN+rVV10 single point, 2 runs (11 atoms): 12 s (30 k-points) and 28 s (24 k-points, spin-polarised) on 4 vCPUs (Intel Xeon).", "r²SCAN+rVV10 relaxation, 2 runs (11 atoms): 8 s (45 k-points, 6 steps) and 17 s (100 k-points, 2 steps) on 16 vCPUs.", "r²SCAN+rVV10 single point with band energies, 2 runs (11 atoms, 63 k-points): 16 s (bands at 32 k-points) and 24 s (bands at 104 k-points) on 16 vCPUs (Intel Xeon).", "r²SCAN+rVV10+SOC single point with band energies, 2 runs (11 atoms, 30 k-points): 24 s (bands at 10 k-points) and 34 s (with a search for the band edges over many further k-points) on 16 vCPUs (Intel Xeon).", "Together these used 36 vCPU-minutes."]}}